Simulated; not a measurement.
{"formula": "Fe2(HPO3)3", "space_group": "P6_3/m", "property": "band gap", "method": {"name": "HSE06, without phonons or spin–orbit coupling", "program": "dft", "known_error": "In our tests on 44 magnetic insulators of 3d metals, HSE06 missed the measured gap, mostly an edge of absorption, by 0.7 eV on average, and was usually too wide."}, "notes": ["HSE06's band edges were sought on its k-mesh, at points where the ground state's bands lie at or near their edges, and where its own levels pointed to a narrower gap. So a place that symmetry doesn't fix is usually taken from those bands, and is only rough.", "Excitations within a partly filled d shell can absorb light far below this gap.", "Coordinates of k are in the reciprocal axes of the conventional cell.", "The remaining notes are on the crystal's structure and ground state.", "r²SCAN+U can choose the wrong magnetic order, or give one to a crystal that really has none."], "structure": {"cell": {"a": 8.055, "c": 7.4}, "sites": [["Fe", "4f", "1/3", "2/3", 0.0483], ["H", "6h", 0.0244, 0.1824, 0.25], ["P", "6h", 0.3554, 0.0465, 0.25], ["O", "6h", 0.1282, 0.5139, 0.25], ["O", "12i", 0.1632, 0.7308, 0.5779]], "relaxed_in": "r²SCAN+U (U = 2.5 eV on Fe)", "starting_structure": "a measured one from the Crystallography Open Database"}, "values": {"band_gap_eV": 4.17, "gap_type": "indirect", "valence_top_at": "near k = (0.26, 0.37, 0.07)", "conduction_bottom_at": "Γ", "least_direct_gap_eV": 4.21, "least_direct_gap_at": "near k = (0.19, 0.37, 0.02)", "sizes_of_the_largest_moments_within_atomic_spheres_μB": {"Fe": 4.05}}, "ground_state": {"method": "r²SCAN+U", "program": "dft", "energy_above_hull_meV_per_atom": 65, "band_gap_eV": 3.07, "magnetic_order": "antiferromagnetic"}, "run_times": {"this_property": ["HSE06 single point with band energies (34 atoms, 3×3×3 k-mesh, bands at 5 k-points, spin-polarised): 87 s on 16 vCPUs (AMD EPYC)."]}}